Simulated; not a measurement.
{"formula": "PbSnVCl6", "space_group": "P-31c", "property": "Bader charges", "method": {"name": "r²SCAN+U+rVV10 (U = 1 eV on V), with Bader's analysis of the density", "program": "our DFT code", "known_error": "In our tests on over 100 crystals, our DFT code's and VASP's mean charges of an element differed by 0.01 e in the median, and by about 0.3 e at most, in perchlorates, where our DFT code's match a calculation with all the electrons."}, "notes": ["A Bader charge is not an oxidation state: in a salt it's usually smaller, and in an alloy it also counts how the atoms share the space.", "Our own script averages the atoms' charges, and gives any maximum of the density on a bond between two like atoms of a non-metal or metalloid to those atoms.", "The values leave out spin–orbit coupling.", "The remaining notes are on the crystal's structure and ground state.", "In our tests on five chlorides and bromides, the gap in r²SCAN with a U was up to 1.5 eV too narrow.", "With spin–orbit coupling a gap in r²SCAN+U+rVV10 is usually too narrow, so it needn't be nearer the real one than the gap without.", "r²SCAN+U+rVV10 can choose the wrong magnetic order, or give one to a crystal that really has none."], "caution": "The crystal's structure or ground state is in some doubt; see the notes after the results.", "values": {"mean_charges_e": {"Pb": 1.35, "Sn": 1.39, "V": 1.45, "Cl": -0.7}, "mean_basin_volumes_Å3": {"Pb": 24.1, "Sn": 22.8, "V": 11.5, "Cl": 30.8}}, "structure": {"cell": {"a": 6.903, "c": 11.846}, "sites": [["Pb", "2c", "1/3", "2/3", 0.25], ["Sn", "2b", 0, 0, 0], ["V", "2d", "2/3", "1/3", 0.25], ["Cl", "12i", 0.0412, 0.3696, 0.6262]], "relaxed_in": "r²SCAN+U+rVV10 (U = 1 eV on V)", "starting_structure": "a calculated one from the Alexandria database"}, "ground_state": {"method": "r²SCAN+U+rVV10", "program": "our DFT code", "energy_above_hull_meV_per_atom": 72, "magnetic_order": "ferromagnetic", "kind_of_order_is_decided_in_this_method": false}, "notes_on_the_results": {"notes": ["The remaining notes are on the crystal's structure and ground state.", "The magnetic order is undecided, since the lowest states are too close to rank with confidence.", "The gap depends on the order: in r²SCAN+U+rVV10 and on the same k-points, another state, with opposed spins and no net moment, has a gap that is 0.12 eV wider."]}, "run_times": {"this_property": ["Our DFT code, r²SCAN+U+rVV10 single point with Bader charges (18 atoms, 96 k-points, spin-polarised): 44 s on 16 vCPUs (Intel Xeon)."]}}